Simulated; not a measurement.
{"formula": "LaPdAu11", "space_group": "C2/m", "property": "phonon spectrum", "method": {"name": "harmonic phonons by finite displacements in r²SCAN", "program": "Our DFT code for the forces and phonopy 4.13 for the interpolation, with our own scripts for the force constants and sums", "known_error": "In our tests of r²SCAN, 11 of 136 crystals with a measured structure had an imaginary mode, and in 7 crystals whose lowest mode was at 20i to 73i cm⁻¹, VASP's lay within 9 cm⁻¹ of it."}, "notes": ["The force constants are from frozen waves at 6 distinct wavevectors, on a superlattice that is at least 11 Å across. The softest waves were calculated again with more k-points.", "The electrons are smeared by 0.15 eV, which weakens any anomaly that comes from the Fermi surface.", "The zone's boundary is listed only where a wave doubles the cell.", "In a metal an imaginary mode can depend on the functional: in our test on a compound without moments, one of about 70i cm⁻¹ in r²SCAN was a real 75 in PBEsol.", "The k-points can move a metal's low modes far: in our tests a denser mesh raised one by half in one metal, and made a large imaginary one real in another.", "The dispersion's lines are in the reciprocal axes of the conventional cell, and run from Γ up to the wave that doubles the primitive cell. A point with * is interpolated, which is least sure for the lowest branches, and can make a real mode imaginary.", "A negative frequency is an imaginary one.", "Wavevectors q are in the reciprocal axes of the conventional cell.", "The values leave out spin–orbit coupling."], "caution": "Some of these results are doubtful; see the notes after them.", "structure": {"cell": {"a": 5.597, "b": 13.542, "c": 7.082, "beta": 112.24}, "sites": [["La", "2a", 0, 0, 0], ["Pd", "2c", 0, 0, 0.5], ["Au", "2d", 0, 0.5, 0.5], ["Au", "4e", 0.25, 0.25, 0], ["Au", "8j", 0.1089, 0.3932, 0.2158], ["Au", "8j", 0.1611, 0.1708, 0.3521]], "relaxed_in": "r²SCAN", "starting_structure": "a calculated one from the Alexandria database"}, "values": {"has_imaginary_modes": true, "most_imaginary_frequency_cm-1": -9, "most_imaginary_at": "q = (1, 0, 1/2)", "highest_frequency_cm-1": 214, "optical_frequencies_at_gamma_cm-1": [25, 25, 28, 32, 34, 41, 43, 45, 52, 53, 59, 66, 74, 76, 76, 79, 80, 81, 84, 84, 88, 89, 89, 92, 99, 109, 113, 118, 118, 138, 146, 154, 156, 167, 190, 207], "frequencies_at_zone_boundary_cm-1": {"q = (1, 0, 1/2)": [-9, 19, 21, 31, 33, 34, 37, 40, 44, 45, 46, 47, 53, 56, 60, 63, 72, 77, 79, 79, 82, 83, 91, 91, 94, 95, 97, 101, 109, 111, 118, 136, 140, 142, 143, 149, 172, 176, 214], "q = (1, 0, 0)": [13, 23, 32, 34, 38, 40, 42, 42, 49, 50, 53, 56, 57, 58, 60, 61, 66, 70, 70, 71, 71, 81, 86, 87, 90, 92, 92, 104, 107, 113, 124, 139, 139, 140, 142, 151, 175, 189, 207], "q = (0, 0, 1/2)": [19, 25, 27, 36, 38, 40, 40, 41, 45, 48, 50, 57, 58, 58, 61, 68, 68, 69, 70, 72, 72, 77, 86, 87, 90, 97, 98, 101, 102, 110, 126, 132, 134, 144, 152, 153, 170, 186, 209], "q = (1/2, 1/2, 1/2)": [22, 27, 28, 31, 32, 41, 42, 42, 44, 46, 52, 53, 55, 62, 62, 66, 66, 72, 73, 74, 77, 80, 87, 91, 98, 100, 103, 104, 108, 112, 120, 122, 136, 140, 146, 153, 176, 186, 190], "q = (1/2, 1/2, 0)": [23, 26, 27, 31, 34, 36, 42, 45, 47, 47, 51, 53, 54, 59, 60, 65, 65, 72, 73, 77, 80, 82, 88, 93, 96, 99, 101, 104, 107, 112, 123, 124, 128, 130, 157, 167, 169, 176, 196]}, "dispersion_cm-1": {"(ζ, 0, 0)": {"ζ = 0": [0, 0, 0, 25, 25, 28, 32, 34, 41, 43, 45, 52, 53, 59, 66, 74, 76, 76, 79, 80, 81, 84, 84, 88, 89, 89, 92, 99, 109, 113, 118, 118, 138, 146, 154, 156, 167, 190, 207], "ζ = 1/2*": [26, 28, 28, 30, 33, 37, 41, 42, 45, 46, 48, 55, 57, 59, 63, 64, 67, 70, 72, 77, 80, 81, 89, 95, 96, 96, 101, 105, 105, 114, 122, 124, 125, 133, 156, 166, 170, 175, 196], "ζ = 1": [13, 23, 32, 34, 38, 40, 42, 42, 49, 50, 53, 56, 57, 58, 60, 61, 66, 70, 70, 71, 71, 81, 86, 87, 90, 92, 92, 104, 107, 113, 124, 139, 139, 140, 142, 151, 175, 189, 207]}, "(0, ζ, 0)": {"ζ = 0": [0, 0, 0, 25, 25, 28, 32, 34, 41, 43, 45, 52, 53, 59, 66, 74, 76, 76, 79, 80, 81, 84, 84, 88, 89, 89, 92, 99, 109, 113, 118, 118, 138, 146, 154, 156, 167, 190, 207], "ζ = 1/2*": [11, 19, 28, 32, 32, 33, 36, 38, 41, 44, 50, 51, 53, 59, 62, 71, 72, 72, 74, 76, 81, 82, 84, 87, 88, 90, 92, 104, 109, 110, 120, 130, 138, 145, 147, 154, 172, 190, 207], "ζ = 1": [13, 23, 32, 34, 38, 40, 42, 42, 49, 50, 53, 56, 57, 58, 60, 61, 66, 70, 70, 71, 71, 81, 86, 87, 90, 92, 92, 104, 107, 113, 124, 139, 139, 140, 142, 151, 175, 189, 207]}, "(0, 0, ζ)": {"ζ = 0": [0, 0, 0, 25, 25, 28, 32, 34, 41, 43, 45, 52, 53, 59, 66, 74, 76, 76, 79, 80, 81, 84, 84, 88, 89, 89, 92, 99, 109, 113, 118, 118, 138, 146, 154, 156, 167, 190, 207], "ζ = 1/4*": [14, 20, 29, 31, 33, 34, 34, 40, 41, 44, 47, 52, 52, 59, 61, 71, 71, 72, 75, 77, 79, 83, 85, 86, 88, 90, 97, 103, 106, 109, 121, 126, 137, 145, 153, 155, 168, 188, 208], "ζ = 1/2": [19, 25, 27, 36, 38, 40, 40, 41, 45, 48, 50, 57, 58, 58, 61, 68, 68, 69, 70, 72, 72, 77, 86, 87, 90, 97, 98, 101, 102, 110, 126, 132, 134, 144, 152, 153, 170, 186, 209]}}, "density_of_states": {"bin_width_cm-1": 20, "percent_of_modes": [2, 16, 19, 17, 16, 10, 7, 6, 4, 3, 2], "percent_imaginary": "<0.1"}, "mean_frequency_cm-1": null, "zero_point_energy_meV_per_atom": null, "vibrational_entropy_J_per_K_mol_atoms": null, "isochoric_heat_capacity_J_per_K_mol_atoms": null}, "ground_state": {"method": "r²SCAN", "program": "our DFT code", "energy_above_hull_meV_per_atom": 12, "magnetic_order": "none"}, "notes_on_the_results": {"notes": ["There are imaginary modes at 1 of the 6 wavevectors that were calculated. The lowest calculated mode is 9i cm⁻¹ at q = (1, 0, 1/2). It has 96% of its kinetic energy on Au. Au moves furthest. So the crystal, as calculated, would probably distort at 0 K, unless zero-point motion prevents it. Heat can make such a structure stable, which harmonic phonons can't show.", "The sums over the modes don't count as values, since they need every mode to be real. With every imaginary mode taken as a real one of the same size, the sums over the zone give a mean frequency of 85 cm⁻¹, a zero-point energy of 15.8 meV per atom, and at 298 K an entropy of 51.4 and a heat capacity of 24.5 J/(K·mol of atoms)."]}, "run_times": {"this_property": ["Our DFT code, r²SCAN single point, 137 runs: from 18 s (13 atoms, 192 k-points) to 8.8 min (26 atoms, 192 k-points) on 16 vCPUs, summing to 3.9 h.", "phonopy, phonon spectrum and thermal properties from given force constants (13 atoms): 1 s on 4 vCPUs (AMD EPYC).", "phonopy, phonon density of states from given force constants (13 atoms): 2 s on 4 vCPUs (AMD EPYC).", "phonopy, phonon dispersion from given force constants (13 atoms): 2 s on 4 vCPUs (AMD EPYC).", "Together these used 62 vCPU-hours."]}}